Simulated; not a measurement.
{"formula": "Tl2MnPuCl8", "space_group": "P2/m", "property": "band gap", "method": {"name": "HSE06, without phonons or spin–orbit coupling", "program": "dft", "known_error": "We have no test on such magnets, and in our tests on four magnetic dioxides of actinides HSE06 missed the measured gap by 0.3 eV on average."}, "notes": ["Whether the gap is direct is judged in the zone of the magnetic cell, which is twice as large as the crystal's primitive cell and folds its bands.", "Spin–orbit coupling, which is left out, may narrow this gap.", "In our tests on 202 insulators with thallium, it took 0.15 eV off the gap in the median, and up to 1.0.", "HSE06 can hold up moments and open a false gap in a compound that is really a metal, as many with one d electron or a mixed valence are.", "The remaining notes are on the crystal's structure and ground state.", "A partly filled 5f shell has several states in r²SCAN, and a calculation can end in one that is up to 0.1 eV per atom above the lowest, with another gap and another ranking of the magnetic orders.", "r²SCAN puts the filled 5f levels of plutonium too high and the empty ones too low, so the real gap may be much wider than r²SCAN's, as it was by 1.5 to 2 eV in our tests of three dioxides.", "r²SCAN+U+rVV10 can choose the wrong magnetic order, or give one to a crystal that really has none."], "caution": "The crystal's structure or ground state is in some doubt; see the notes after the results.", "structure": {"cell": {"a": 6.083, "b": 7.995, "c": 7.323, "beta": 89.79}, "sites": [["Tl", "2i", 0, 0.2305, 0], ["Mn", "1g", 0.5, 0, 0.5], ["Pu", "1h", 0.5, 0.5, 0.5], ["Cl", "2m", 0.309, 0, 0.2149], ["Cl", "2n", 0.2951, 0.5, 0.1925], ["Cl", "4o", 0.2527, 0.253, 0.6188]], "relaxed_in": "r²SCAN+U+rVV10 (U = 1.7 eV on Mn)", "starting_structure": "a calculated one from the Alexandria database"}, "values": {"band_gap_eV": 1.2, "gap_type": "indirect, but nearly direct", "least_direct_gap_eV": 1.21, "band_gap_with_spin_orbit_eV": null, "sizes_of_the_largest_moments_within_atomic_spheres_μB": {"Mn": 4.41, "Pu": 3.95}}, "ground_state": {"method": "r²SCAN+U+rVV10", "program": "dft", "energy_above_hull_meV_per_atom": 80, "band_gap_eV": 0.39, "band_gap_with_spin_orbit_eV": 0.46, "magnetic_order": "antiferromagnetic"}, "notes_on_the_results": {"notes": ["HSE06 with spin–orbit coupling isn't set up here for magnets. The change that the coupling makes in r²SCAN+U+rVV10 would leave a gap of 1.27 eV, but what it does to this partly filled shell there needn't hold in HSE06.", "The remaining notes are on the crystal's structure and ground state.", "The ground state's moments on plutonium are the spins alone, without the orbital moments that spin–orbit coupling brings. The real moments on plutonium, and their order, may be quite different, or they may vanish."]}, "run_times": {"this_property": ["HSE06 single point with band energies, 2 runs (24 atoms, 18 k-points, bands at 6 k-points, spin-polarised): 19 min each on 32 vCPUs (Intel Xeon).", "PBEsol+U single point, 2 runs (24 atoms, 4 k-points, spin-polarised): 84 to 96 s each on 4 vCPUs (Intel Xeon).", "PBEsol+U search for the lowest filling of the orbitals (24 atoms, 4 k-points, spin-polarised, light settings): 11 min on 4 vCPUs (Intel Xeon).", "Together these used 21 vCPU-hours."]}}